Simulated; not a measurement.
{"material": "Ir(001) on Ta₂O₅(100) (B-type pentoxide structure)", "family": "metal films on oxides and halides", "design": {"metal": "Ir(001)", "substrate": "Ta2O5(100)"}, "interface": "Ir(001) on Ta₂O₅(100) (B-type pentoxide structure)", "metal_structure": "fcc", "model": "A clean film on a clean face, at 0 K. It is strained to a common cell with at least six of its atoms to a layer, and never to a smaller one or a multiple of that, even where the two lattices match, so it usually meets the face at many different sites. The work of adhesion is the work to part them, or twice the metal's surface energy if that is less. The contact angle follows from it by the Young–Dupré equation.", "method": "r²SCAN+rVV10 with PAW at 450 eV, in the DFT code. The learned potential PET-MAD searched for the face's reconstruction and the film's placing, and DFT relaxed the lowest that it found, with the ceramic's lower half held and the film's outer layers rigid. There is no dipole correction. Each material's crystal and surface energy, and an insulator's band edges, were calculated once beforehand, and aren't among this design's timed runs.", "check_against_measurements": {"summary": "The work of adhesion was compared with published wetting, mostly read at second hand (Harding 1970, Ogino 1973, Li 1992, Gladkikh 2015, and others). Nearly all is of liquid drops, whose works were divided by 0.78, the median ratio of the liquids' measured tensions to the calculated surface energies. On 46 pairs, changes were 0.73 J/m² off, against 0.84 for predicting none, but changes of substrate alone were no better than predicting none, and Fe, Co and Ni on silica came out about 1 J/m² too low. So the least change is supported only for a change of metal. A single contact angle, fitted to all pairs, does better, at 0.60. Pairs that reacted in the laboratory were left out, though some are allowed here, such as Ti on MgO. The angle was not scored, and the height and the barrier are unchecked. Three pairs that were found later, on Y₂O₃ and BaTiO₃, were missed by 0.4 to 0.6 J/m², and leave those figures nearly as they are. Only 16 of the listed crystals were compared, so the rest are unchecked, as are films of Sb, Bi and compounds.", "properties": {"work of adhesion": {"bar": "missed, with an error in a change of 0.73 J/m² where at most 0.45 was allowed, and 73% of signs right where 80% were needed", "least_change_taken_as_resolved": "0.8 J/m²"}}, "failed": {"a work of adhesion's change between two substrates": "an error in a change of 0.68 J/m², against a bar of 0.45 and 0.60 for predicting no change"}}, "warnings": ["There is no Hubbard U, and no spin unless the metal is a magnet, so electrons that pass to the oxide's cations are poorly described."], "work_of_adhesion_J_per_m2": 1.68, "work_to_part_J_per_m2": 1.68, "work_to_part_before_sides_relax_J_per_m2": 2.74, "work_to_part_by_PET_MAD_J_per_m2": 0.87, "given_back_as_sides_relax_J_per_m2": {"film": 0.07, "ceramic": 0.98}, "contact_angle_degrees": 122, "metal_surface_energy_J_per_m2": 3.55, "ceramic_surface_energy_mean_of_both_faces_J_per_m2": 1.26, "first_layer_above_highest_ceramic_atom_angstrom": 1.66, "first_layer_to_nearest_ceramic_atom": {"Ir–O": {"least_angstrom": 2.02, "mean_angstrom": 2.37, "film_atoms": 14, "film_atoms_near_the_least": 10, "near_means_within_angstrom": 0.35}, "Ir–Ta": {"least_angstrom": 2.77, "mean_angstrom": 3.01, "film_atoms": 14, "film_atoms_near_the_least": 9, "near_means_within_angstrom": 0.35}}, "in_the_top_angstrom_of_a_cell_of_the_bare_face": "4 O and 2 Ta", "area_angstrom2": 106.8, "film_principal_strains": [0.0213, 0.0165], "angle_as_laid_between_film_shortest_in_plane_bond_and_face_shortest_repeat_degrees": 0.0, "k_mesh": [5, 2, 1], "electron_barrier_with_HSE06_edges_eV": 1.62, "ceramic_HSE06_gap_on_its_mesh_eV": 4.79, "barrier_range_over_the_middle_atoms_eV": 0.67, "barrier_definition": "The bulk's HSE06 conduction edge, lined up on the electrostatic potential at the slab's middle atoms, less the slab's r²SCAN+rVV10 Fermi level. The range is the span of those atoms' line-ups. That span is between single sites of a thin, relaxed slab, and isn't the mean's error. In 173 test designs the innermost atoms alone moved the mean by at most about 0.25 eV.", "bulk_HSE06_and_r2SCAN_edges_seconds_on_16_CPUs": 100, "crystals": ["Ta₂O₅ is indexed in C2/c, with a = 12.782 Å, b = 4.846 Å, c = 5.512 Å, β = 104.2°, as DFT relaxed it. It started from the Crystallography Open Database's entry 1528678, of Nb2O5, which PET-MAD relaxed first."], "structure_relaxed_by_PET_MAD": {"cell_angstrom": [[0.0, 5.512, 0.0], [-19.383, 0.0, 0.0], [0.0, 0.0, 29.905]], "elements": ["O", "O", "O", "O", "O", "O", "O", "O", "Ta", "Ta", "Ta", "Ta", "Ta", "Ta", "Ta", "Ta", "O", "O", "O", "O", "O", "O", "O", "O", "O", "O", "O", "O", "O", "O", "O", "O", "O", "O", "O", "O", "O", "O", "O", "O", "Ta", "Ta", "Ta", "Ta", "Ta", "Ta", "Ta", "Ta", "O", "O", "O", "O", "O", "O", "O", "O", "O", "O", "O", "O", "O", "O", "O", "O", "Ta", "Ta", "Ta", "Ta", "Ta", "Ta", "Ta", "Ta", "O", "O", "O", "O", "O", "O", "O", "O", "O", "O", "O", "O", "O", "O", "O", "O", "O", "O", "O", "O", "O", "O", "O", "O", "Ta", "Ta", "Ta", "Ta", "Ta", "Ta", "Ta", "Ta", "O", "O", "O", "O", "O", "O", "O", "O", "Ir", "Ir", "Ir", "Ir", "Ir", "Ir", "Ir", "Ir", "Ir", "Ir", "Ir", "Ir", "Ir", "Ir", "Ir", "Ir", "Ir", "Ir", "Ir", "Ir", "Ir", "Ir", "Ir", "Ir", "Ir", "Ir", "Ir", "Ir", "Ir", "Ir", "Ir", "Ir", "Ir", "Ir", "Ir", "Ir", "Ir", "Ir", "Ir", "Ir", "Ir", "Ir", "Ir", "Ir", "Ir", "Ir", "Ir", "Ir", "Ir", "Ir", "Ir", "Ir", "Ir", "Ir", "Ir", "Ir"], "positions_angstrom": [[-14.391, 0.429, 5.5], [-9.545, 0.429, 5.5], [-4.699, 0.429, 5.5], [-19.236, 0.429, 5.5], [-9.835, 3.185, 5.5], [-4.989, 3.185, 5.5], [-0.143, 3.185, 5.5], [-14.681, 3.185, 5.5], [-13.458, 4.433, 6.303], [-8.612, 4.433, 6.303], [-3.766, 4.433, 6.303], [-18.304, 4.433, 6.303], [-10.769, 1.677, 6.302], [-5.924, 1.677, 6.302], [-1.078, 1.677, 6.302], [-15.615, 1.677, 6.302], [-12.247, 2.927, 6.341], [-7.401, 2.927, 6.341], [-2.555, 2.927, 6.341], [-17.093, 2.927, 6.341], [-11.979, 0.17, 6.339], [-7.133, 0.17, 6.339], [-2.287, 0.17, 6.339], [-16.824, 0.17, 6.339], [-14.05, 4.53, 8.094], [-9.205, 4.53, 8.094], [-4.359, 4.53, 8.094], [-18.896, 4.53, 8.094], [-10.179, 1.773, 8.094], [-5.333, 1.773, 8.094], [-0.487, 1.773, 8.094], [-15.024, 1.773, 8.094], [-11.836, 3.645, 9.439], [-6.991, 3.645, 9.439], [-2.145, 3.645, 9.439], [-16.682, 3.645, 9.439], [-12.393, 0.889, 9.439], [-7.547, 0.889, 9.439], [-2.701, 0.889, 9.439], [-17.238, 0.889, 9.439], [-10.888, 2.117, 9.828], [-6.042, 2.117, 9.828], [-1.196, 2.117, 9.828], [-15.734, 2.117, 9.828], [-13.341, 4.873, 9.827], [-8.495, 4.873, 9.827], [-3.649, 4.873, 9.827], [-18.187, 4.873, 9.827], [-10.042, 0.32, 10.637], [-5.196, 0.32, 10.637], [-0.35, 0.32, 10.637], [-14.888, 0.32, 10.637], [-14.187, 3.076, 10.637], [-9.341, 3.076, 10.637], [-4.496, 3.076, 10.637], [-19.033, 3.076, 10.637], [-11.781, 2.001, 11.761], [-6.915, 2.002, 11.782], [-2.071, 2.006, 11.768], [-16.621, 2.005, 11.767], [-12.469, 4.755, 11.762], [-7.616, 4.746, 11.776], [-2.768, 4.761, 11.767], [-17.315, 4.764, 11.768], [-10.885, 0.19, 12.508], [-6.052, 0.192, 12.492], [-1.224, 0.202, 12.538], [-15.768, 0.202, 12.576], [-13.324, 2.953, 12.525], [-8.449, 2.964, 12.647], [-3.616, 2.956, 12.587], [-18.164, 2.959, 12.539], [-9.99, 4.169, 12.948], [-5.121, 4.182, 12.964], [-0.281, 4.194, 12.966], [-14.826, 4.188, 12.956], [-14.275, 1.438, 12.962], [-9.418, 1.42, 12.964], [-4.552, 1.423, 12.962], [-19.107, 1.439, 12.966], [-12.653, 3.302, 14.316], [-7.898, 3.293, 14.413], [-2.928, 3.295, 14.349], [-17.446, 3.319, 14.313], [-11.629, 0.548, 14.271], [-6.781, 0.553, 14.252], [-1.949, 0.562, 14.307], [-16.469, 0.539, 14.34], [-14.343, 5.067, 15.78], [-9.4, 5.121, 15.809], [-4.468, 5.127, 15.804], [-19.022, 5.194, 15.772], [-10.024, 2.359, 15.821], [-5.063, 2.326, 15.775], [-0.374, 2.436, 15.765], [-14.91, 2.347, 15.835], [-13.346, 3.444, 16.044], [-8.535, 3.466, 16.303], [-3.612, 3.472, 16.133], [-18.202, 3.444, 16.025], [-10.93, 0.701, 15.987], [-6.055, 0.691, 15.944], [-1.198, 0.69, 16.022], [-15.797, 0.702, 16.123], [-12.478, 1.762, 16.723], [-7.498, 1.775, 16.736], [-2.703, 1.778, 17.028], [-17.411, 1.766, 16.762], [-11.879, 4.598, 16.753], [-6.875, 4.544, 16.677], [-1.985, 4.524, 16.758], [-16.699, 4.531, 17.033], [-20.789, 4.4, 18.737], [-18.063, 4.395, 18.713], [-15.219, 4.352, 18.7], [-12.494, 4.37, 18.718], [-9.679, 4.332, 18.779], [-6.946, 4.366, 18.717], [-23.545, 4.342, 18.819], [-20.73, 7.153, 18.704], [-18.009, 7.158, 18.737], [-15.258, 7.092, 18.819], [-12.47, 7.134, 18.762], [-9.724, 7.105, 18.797], [-6.928, 7.12, 18.723], [-23.573, 7.114, 18.714], [-22.165, 5.787, 20.611], [-19.402, 5.798, 20.541], [-16.634, 5.792, 20.634], [-13.844, 5.75, 20.572], [-11.108, 5.794, 20.62], [-8.312, 5.774, 20.595], [-5.568, 5.821, 20.569], [-22.168, 3.037, 20.633], [-19.402, 3.04, 20.54], [-16.634, 3.032, 20.613], [-13.848, 3.061, 20.565], [-11.109, 3.018, 20.599], [-8.303, 3.045, 20.619], [-5.578, 3.005, 20.568], [-20.786, 4.398, 22.488], [-18.018, 4.398, 22.488], [-15.248, 4.398, 22.488], [-12.48, 4.398, 22.488], [-9.71, 4.398, 22.488], [-6.942, 4.398, 22.488], [-23.556, 4.398, 22.488], [-20.786, 7.154, 22.488], [-18.018, 7.154, 22.488], [-15.248, 7.154, 22.488], [-12.48, 7.154, 22.488], [-9.71, 7.154, 22.488], [-6.942, 7.154, 22.488], [-23.556, 7.154, 22.488], [-22.171, 5.776, 24.405], [-19.402, 5.776, 24.405], [-16.633, 5.776, 24.405], [-13.864, 5.776, 24.405], [-11.095, 5.776, 24.405], [-8.326, 5.776, 24.405], [-5.557, 5.776, 24.405], [-22.171, 3.02, 24.405], [-19.402, 3.02, 24.405], [-16.633, 3.02, 24.405], [-13.864, 3.02, 24.405], [-11.095, 3.02, 24.405], [-8.326, 3.02, 24.405], [-5.557, 3.02, 24.405]]}, "structure_relaxed_by_DFT": {"cell_angstrom": [[0.0, 5.512, 0.0], [-19.383, 0.0, 0.0], [0.0, 0.0, 29.905]], "elements": ["O", "O", "O", "O", "O", "O", "O", "O", "Ta", "Ta", "Ta", "Ta", "Ta", "Ta", "Ta", "Ta", "O", "O", "O", "O", "O", "O", "O", "O", "O", "O", "O", "O", "O", "O", "O", "O", "O", "O", "O", "O", "O", "O", "O", "O", "Ta", "Ta", "Ta", "Ta", "Ta", "Ta", "Ta", "Ta", "O", "O", "O", "O", "O", "O", "O", "O", "O", "O", "O", "O", "O", "O", "O", "O", "Ta", "Ta", "Ta", "Ta", "Ta", "Ta", "Ta", "Ta", "O", "O", "O", "O", "O", "O", "O", "O", "O", "O", "O", "O", "O", "O", "O", "O", "O", "O", "O", "O", "O", "O", "O", "O", "Ta", "Ta", "Ta", "Ta", "Ta", "Ta", "Ta", "Ta", "O", "O", "O", "O", "O", "O", "O", "O", "Ir", "Ir", "Ir", "Ir", "Ir", "Ir", "Ir", "Ir", "Ir", "Ir", "Ir", "Ir", "Ir", "Ir", "Ir", "Ir", "Ir", "Ir", "Ir", "Ir", "Ir", "Ir", "Ir", "Ir", "Ir", "Ir", "Ir", "Ir", "Ir", "Ir", "Ir", "Ir", "Ir", "Ir", "Ir", "Ir", "Ir", "Ir", "Ir", "Ir", "Ir", "Ir", "Ir", "Ir", "Ir", "Ir", "Ir", "Ir", "Ir", "Ir", "Ir", "Ir", "Ir", "Ir", "Ir", "Ir"], "positions_angstrom": [[-14.391, 0.429, 5.5], [-9.545, 0.429, 5.5], [-4.699, 0.429, 5.5], [-19.236, 0.429, 5.5], [-9.835, 3.185, 5.5], [-4.989, 3.185, 5.5], [-0.143, 3.185, 5.5], [-14.681, 3.185, 5.5], [-13.458, 4.433, 6.303], [-8.612, 4.433, 6.303], [-3.766, 4.433, 6.303], [-18.304, 4.433, 6.303], [-10.769, 1.677, 6.302], [-5.924, 1.677, 6.302], [-1.078, 1.677, 6.302], [-15.615, 1.677, 6.302], [-12.247, 2.927, 6.341], [-7.401, 2.927, 6.341], [-2.555, 2.927, 6.341], [-17.093, 2.927, 6.341], [-11.979, 0.17, 6.339], [-7.133, 0.17, 6.339], [-2.287, 0.17, 6.339], [-16.824, 0.17, 6.339], [-14.05, 4.53, 8.094], [-9.205, 4.53, 8.094], [-4.359, 4.53, 8.094], [-18.896, 4.53, 8.094], [-10.179, 1.773, 8.094], [-5.333, 1.773, 8.094], [-0.487, 1.773, 8.094], [-15.024, 1.773, 8.094], [-11.836, 3.645, 9.439], [-6.991, 3.645, 9.439], [-2.145, 3.645, 9.439], [-16.682, 3.645, 9.439], [-12.393, 0.889, 9.439], [-7.547, 0.889, 9.439], [-2.701, 0.889, 9.439], [-17.238, 0.889, 9.439], [-10.888, 2.117, 9.828], [-6.042, 2.117, 9.828], [-1.196, 2.117, 9.828], [-15.734, 2.117, 9.828], [-13.341, 4.873, 9.827], [-8.495, 4.873, 9.827], [-3.649, 4.873, 9.827], [-18.187, 4.873, 9.827], [-10.042, 0.32, 10.637], [-5.196, 0.32, 10.637], [-0.35, 0.32, 10.637], [-14.888, 0.32, 10.637], [-14.187, 3.076, 10.637], [-9.341, 3.076, 10.637], [-4.496, 3.076, 10.637], [-19.033, 3.076, 10.637], [-11.781, 2.005, 11.743], [-6.91, 2.008, 11.763], [-2.069, 2.015, 11.747], [-16.619, 2.013, 11.749], [-12.471, 4.761, 11.743], [-7.614, 4.752, 11.761], [-2.767, 4.768, 11.75], [-17.314, 4.77, 11.748], [-10.893, 0.207, 12.535], [-6.064, 0.208, 12.503], [-1.232, 0.218, 12.541], [-15.773, 0.216, 12.59], [-13.315, 2.965, 12.517], [-8.44, 2.978, 12.658], [-3.61, 2.97, 12.599], [-18.153, 2.974, 12.542], [-9.986, 4.18, 12.936], [-5.112, 4.199, 12.95], [-0.272, 4.212, 12.951], [-14.818, 4.201, 12.948], [-14.28, 1.453, 12.95], [-9.423, 1.427, 12.954], [-4.555, 1.434, 12.952], [-19.112, 1.456, 12.951], [-12.601, 3.315, 14.272], [-7.863, 3.293, 14.384], [-2.891, 3.287, 14.328], [-17.408, 3.327, 14.286], [-11.657, 0.547, 14.268], [-6.795, 0.563, 14.245], [-1.974, 0.571, 14.285], [-16.497, 0.534, 14.322], [-14.367, 5.055, 15.724], [-9.392, 5.107, 15.693], [-4.454, 5.118, 15.716], [-18.996, 5.228, 15.674], [-10.013, 2.364, 15.706], [-5.025, 2.314, 15.713], [-0.388, 2.47, 15.674], [-14.909, 2.349, 15.736], [-13.349, 3.454, 15.976], [-8.564, 3.471, 16.314], [-3.603, 3.492, 16.127], [-18.22, 3.47, 15.982], [-10.874, 0.713, 15.975], [-6.02, 0.699, 15.927], [-1.166, 0.714, 15.982], [-15.785, 0.731, 16.113], [-12.488, 1.769, 16.636], [-7.486, 1.794, 16.655], [-2.696, 1.762, 16.996], [-17.444, 1.763, 16.646], [-11.889, 4.591, 16.681], [-6.88, 4.531, 16.602], [-1.936, 4.515, 16.642], [-16.698, 4.519, 16.999], [-20.795, 4.406, 18.635], [-18.08, 4.414, 18.629], [-15.19, 4.376, 18.626], [-12.477, 4.398, 18.649], [-9.669, 4.354, 18.694], [-6.93, 4.403, 18.634], [-23.556, 4.36, 18.733], [-20.707, 7.168, 18.628], [-17.995, 7.162, 18.634], [-15.236, 7.114, 18.737], [-12.469, 7.156, 18.656], [-9.723, 7.125, 18.708], [-6.94, 7.153, 18.641], [-23.599, 7.13, 18.622], [-22.156, 5.784, 20.496], [-19.398, 5.799, 20.456], [-16.621, 5.792, 20.514], [-13.842, 5.758, 20.476], [-11.102, 5.801, 20.512], [-8.303, 5.773, 20.491], [-5.562, 5.817, 20.483], [-22.173, 3.036, 20.511], [-19.393, 3.043, 20.456], [-16.635, 3.026, 20.497], [-13.843, 3.052, 20.483], [-11.105, 3.009, 20.494], [-8.31, 3.045, 20.508], [-5.564, 3.005, 20.474], [-20.781, 4.406, 22.387], [-18.012, 4.406, 22.387], [-15.243, 4.406, 22.387], [-12.474, 4.406, 22.387], [-9.705, 4.406, 22.387], [-6.936, 4.406, 22.387], [-23.55, 4.406, 22.387], [-20.781, 7.162, 22.387], [-18.012, 7.162, 22.387], [-15.243, 7.162, 22.387], [-12.474, 7.162, 22.387], [-9.705, 7.162, 22.387], [-6.936, 7.162, 22.387], [-23.55, 7.162, 22.387], [-22.165, 5.784, 24.304], [-19.396, 5.784, 24.304], [-16.627, 5.784, 24.304], [-13.858, 5.784, 24.304], [-11.089, 5.784, 24.304], [-8.32, 5.784, 24.304], [-5.551, 5.784, 24.304], [-22.165, 3.028, 24.304], [-19.396, 3.028, 24.304], [-16.627, 3.028, 24.304], [-13.858, 3.028, 24.304], [-11.089, 3.028, 24.304], [-8.32, 3.028, 24.304], [-5.551, 3.028, 24.304]]}, "run_times": ["search of a film's placings with PET-MAD (168 atoms): 133 s on 16 vCPUs (AMD EPYC).", "r²SCAN+rVV10 relaxation of a slab, 5 runs (56 to 168 atoms): 59 to 1,729 s each on 16 vCPUs (AMD EPYC).", "r²SCAN+rVV10 levels of a slab (168 atoms): 204 s on 16 vCPUs (Intel Xeon)."]}